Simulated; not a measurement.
{"formula": "YRhPdGe2", "space_group": "P4/nmm", "property": "relaxed structure and formation energy", "method": {"name": "r²SCAN", "program": "dft", "known_error": "On alloys and other crystals with few anions or none in our tests, it missed measured formation enthalpies by 0.05 eV per atom and volumes by 1.5% on average. Its competing phases and elements may have used any of our builds. Put on one zero, their energies agreed within 0.13 meV per atom in nine of ten, but about one magnetic run in fifty ended in another state."}, "notes": ["A learned potential took the relaxation's first steps, and DFT finished it. No distortion of lower symmetry was looked for, except any that an order of spins or orbitals brings, so the crystal may be unstable against one.", "The hull is built from a list of measured and predicted phases of these elements, in the same method. Most of those were relaxed by a learned potential and then loosely by DFT, which in a few left the potential's cell as it was.", "In our tests the cohesive energies of 22 transition metals missed by 0.4 eV per atom on average, and a compound carries its elements' errors in proportion.", "The states at the Fermi level are averaged over about 0.1 eV.", "A label such as Ge1 counts that element's sites, in the structure's order.", "Our list of phases has no other structure of this formula, so none was compared."], "values": {"formation_energy_eV_per_atom": -0.872, "energy_above_hull_meV_per_atom": 24, "cohesive_energy_eV_per_atom": 5.16, "band_gap_eV": 0.0, "states_at_fermi_level_per_eV_per_atom": 0.36, "unenhanced_sommerfeld_coefficient_mJ_per_K2_per_mol_of_atoms": 0.86, "density_g_per_cm3": 8.24, "volume_Å3_per_atom": 17.88, "magnetic_order": "none", "dimensions_of_bonding": 3, "is_polar": false, "nearest_neighbours_Å": {"Pd–Ge": 2.44, "Rh–Ge": 2.45, "Y–Pd": 3.15}, "neighbours": {"Y": "4 Pd at 3.15 Å, 8 Ge (4 at 3.18 and 4 at 3.37 Å) and 4 Rh at 3.30 Å [1 more Ge at 3.91 Å]", "Rh": "4 Ge at 2.45 Å, 4 Rh at 2.92 Å and 4 Y at 3.30 Å", "Pd": "5 Ge (1 at 2.44 and 4 at 2.54 Å) and 4 Y at 3.15 Å", "Ge1": "4 Pd at 2.54 Å, 4 Ge at 2.92 Å and 4 Y at 3.37 Å [distorted cuboctahedron]", "Ge2": "1 Pd at 2.44 Å, 4 Rh at 2.45 Å and 4 Y at 3.18 Å"}, "lowest_mixture_of_other_formulas": [{"formula": "YPd2Ge2", "space_group": "I4/mmm", "share_of_atoms": 0.5, "formation_energy_eV_per_atom": -0.837, "structure_is_by_analogy": true}, {"formula": "YRh2Ge2", "space_group": "I4/mmm", "share_of_atoms": 0.5, "formation_energy_eV_per_atom": -0.955, "structure_is_from": "the Materials Project"}], "energy_above_that_mixture_meV_per_atom": 24}, "structure": {"origin_choice": 2, "cell": {"a": 4.129, "c": 10.487}, "sites": [["Y", "2c", 0.25, 0.25, 0.2461], ["Rh", "2a", 0.75, 0.25, 0], ["Pd", "2c", 0.25, 0.25, 0.641], ["Ge", "2b", 0.75, 0.25, 0.5], ["Ge", "2c", 0.25, 0.25, 0.8733]], "relaxed_in": "r²SCAN", "before_relaxation": {"source": "a guess, made by putting other elements into another crystal's structure, and relaxing or resizing it with learned potentials", "space_group": "P4/nmm", "origin_choice": 2, "cell": {"a": 4.126, "c": 10.459}, "sites": [["Y", "2c", 0.25, 0.25, 0.2451], ["Rh", "2a", 0.75, 0.25, 0], ["Pd", "2c", 0.25, 0.25, 0.6384], ["Ge", "2b", 0.75, 0.25, 0.5], ["Ge", "2c", 0.25, 0.25, 0.8719]]}}, "notes_on_the_results": {"notes": ["The formation energy is relative to hcp Y (ferromagnetic in r²SCAN, unlike the real metal; the moments lower that metal by about 40 meV per Y atom), fcc Rh, fcc Pd (ferromagnetic in r²SCAN, unlike the real metal; the moments lower that metal by about 10 meV per Pd atom) and diamond Ge.", "The relaxed crystal is itself among the listed phases, one built by analogy with a form of LaRhPdGe₂.", "No lower state came from starting with parallel or opposed spins."]}, "run_times": {"relaxation_and_ground_state": ["The learned potential PET-MAD, first guess at the structure, which DFT may not use (10 atoms): 11 s on 4 vCPUs (AMD EPYC).", "r²SCAN single point, 9 runs (10 atoms): from 9 s (216 k-points, light settings) to 22 s (486 k-points) on 4 vCPUs (AMD EPYC), summing to 2.2 min.", "r²SCAN single point, 3 runs (20 atoms, spin-polarised, light settings): from 11 s (98 k-points) to 20 s (108 k-points) on 16 vCPUs (AMD EPYC), summing to 47 s.", "r²SCAN relaxation, 2 runs (10 atoms): 11 s (486 k-points, 4 steps) and 12 s (256 k-points, 7 steps) on 16 vCPUs (AMD EPYC).", "r²SCAN single point with band energies (10 atoms, 256 k-points, bands at 126 k-points): 12 s on 16 vCPUs (AMD EPYC).", "Together these used 31 vCPU-minutes."]}}